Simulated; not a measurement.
{"material": "Re₂P on Si(111)", "family": "metallic compounds on silicon and germanium", "design": {"semiconductor": "Si", "face": "(111)", "contact": "Re2P"}, "name": "Re₂P on Si(111)", "semiconductor": "Si", "semiconductor_face": "(111)", "contact": "Re2P", "contact_structure": "relaxed from COD 9009204", "contact_space_group": "Pnma", "spin": "none, so any magnetic order is left out", "terminating_element": null, "segregated_element": null, "method": "Periodic cells of alternating semiconductor and contact, each with two interfaces and its own orientation of the contact, which takes the strain. The learned potential PET-MAD chose each cell's endings and arrangement. Our DFT code then relaxed all but the semiconductor's middle in r²SCAN (PAW, 480 eV). A barrier joins r²SCAN's Fermi level to the bulk's HSE06 band edges through the electrostatic potential in that middle, with spin–orbit coupling in the valence edge. It and the interface energy are means of the cell's two interfaces. The interface energy is against the bulk semiconductor and the strained contact, whose strain energy is the learned potential's, at the chemical potentials given, which are in the middle of any range that is left free, and against the pure element for any added atoms. That with no reservoir has each cell at the potentials that favour it least, of those that the two crystals allow. A relaxation has settled once its forces are under 0.12 eV/Å and the next step promises under 0.03 eV, or once they are under 0.35 eV/Å and two steps have gained under 0.03 eV.", "check_against_measurements": {"summary": "This method failed its comparison with measurements on such contacts. Against published barriers of 12 compound contacts on Si and Ge, half of them sputtered nitrides and most with one reading, it was 0.30 eV off (root mean square). The difference between two contacts was 0.36 eV off, which is worse than the 0.26 eV of predicting none, and had the right sign in only 7 of 18 pairs that differ by 0.2 eV or more. Three of the nitrides, including the worst miss, had an amorphous layer at the interface, which the calculation lacks, but it fails without them too. SiGe and interface energies are unchecked. So these values are this method's, and aren't known to be a real contact's.", "properties": {}}, "notes": ["with one cell, the barrier is that of the arrangement found, and another search could give a different one", "every interface is clean and at 0 K; the search lets the outer 3 to 4 Å of each crystal mix, which for a reactive metal can take up most or all of the contact, as that may be only 11 Å thick", "the search is short and can miss the lowest arrangement, and the barriers have no image lowering or band bending", "the k-mesh is shifted to leave out the zone's centre, so states at a band's very edge aren't sampled; a negative barrier means that the Fermi level lies in the band, and its size is rough", "VASP supplied the band edges' small steps from the k-mesh to the true extrema, and the spin–orbit shift"], "electron_barrier_eV": 0.44, "hole_barrier_eV": 0.68, "hse06_band_gap_eV": 1.12, "interface_energy_J_per_m2": 1.02, "interface_energy_with_no_reservoir_J_per_m2": 1.15, "values_are": "means over the cells", "cells_without_a_result": 0, "barrier_standard_error_eV": 0.14, "barrier_standard_error_is": "from the 0.14 eV by which such a contact's cells usually scatter", "chemical_potentials_against_the_elements_eV": {"Si": 0.0, "Re": -0.23, "P": -0.46}, "cells": [{"contact_face": "(100)", "contact_strains_percent": [-0.6, -2.1], "area_angstrom2": 115.3, "formula": "P52Re96Si126", "electron_barrier_eV": 0.44, "hole_barrier_eV": 0.68, "interface_energy_J_per_m2": 1.02, "k_mesh": [4, 4, 1], "largest_force_eV_per_angstrom": 0.019, "relaxation_settled": true, "thickest_mixed_layer_angstrom": 0.0, "contact_atoms": 148, "contact_atoms_over_3.6_angstrom_from_the_semiconductors": 102, "structure_from_the_learned_potential": {"lattice_angstrom": [[11.539, 0.0, 0.0], [-5.77, 9.993, 0.0], [-5.598, -0.452, 38.883]], "species": ["Re", "Re", "Re", "Re", "Re", "Re", "Re", "Re", "P", "P", "P", "P", "P", "P", "P", "P", "Re", "Re", "Re", "Re", "Re", "Re", "Re", "Re", "Re", "Re", "Re", "Re", "Re", "Re", "Re", "Re", "P", "P", "P", "P", "P", "Si", "Si", "P", "Si", "Si", "Si", "Si", "Si", "Si", "Si", "Si", "Si", "Si", "Si", "Si", "Si", "Si", "Si", "Si", "Si", "Si", "Si", "Si", "Si", "Si", "Si", "Si", "Si", "Si", "Si", "Si", "Si", "Si", "Si", "Si", "Si", "Si", "Si", "Si", "Si", "Si", "Si", "Si", "Si", "Si", "Si", "Si", "Si", "Si", "Si", "Si", "Si", "Si", "Si", "Si", "Si", "Si", "Si", "Si", "Si", "Si", "Si", "Si", "Si", "Si", "Si", "Si", "Si", "Si", "Si", "Si", "Si", "Si", "Si", "Si", "Si", "Si", "Si", "Si", "Si", "Si", "Si", "Si", "Si", "Si", "Si", "Si", "Si", "Si", "Si", "Si", "Si", "Si", "Si", "Si", "Si", "Si", "Si", "Si", "Si", "Si", "Si", "Si", "Si", "Si", "Si", "Si", "Si", "Si", "Si", "Si", "Si", "Si", "Si", "Si", "Si", "Si", "Si", "Si", "Si", "Si", "Si", "Si", "Si", "Si", "P", "Si", "Si", "P", "P", "P", "P", "P", "Re", "Re", "Re", "Re", "Re", "Re", "Re", "Re", "Re", "Re", "Re", "Re", "Re", "Re", "Re", "Re", "P", "P", "P", "P", "P", "P", "P", "P", "Re", "Re", "Re", "Re", "Re", "Re", "Re", "Re", "Re", "Re", "Re", "Re", "Re", "Re", "Re", "Re", "P", "P", "P", "P", "P", "P", "P", "P", "Re", "Re", "Re", "Re", "Re", "Re", "Re", "Re", "Re", "Re", "Re", "Re", "Re", "Re", "Re", "Re", "P", "P", "P", "P", "P", "P", "P", "P", "Re", "Re", "Re", "Re", "Re", "Re", "Re", "Re", "Re", "Re", "Re", "Re", "Re", "Re", "Re", "Re", "P", "P", "P", "P", "P", "P", "P", "P", "Re", "Re", "Re", "Re", "Re", "Re", "Re", "Re"], "cartesian_positions_angstrom": [[9.088, 1.357, -14.846], [7.643, 3.858, -14.845], [6.207, 6.357, -14.835], [4.764, 8.856, -14.836], [-0.038, 2.741, -14.713], [-1.488, 5.251, -14.712], [-2.925, 7.751, -14.7], [1.408, 0.248, -14.701], [1.887, 7.189, -14.395], [3.328, 4.693, -14.395], [0.442, 9.682, -14.367], [4.765, 2.194, -14.367], [-0.581, 7.395, -13.359], [-2.026, 9.928, -13.346], [2.275, 2.455, -13.356], [0.919, 4.968, -13.257], [7.085, 1.87, -13.005], [2.762, 9.376, -12.982], [5.654, 4.365, -12.981], [4.22, 6.877, -12.957], [9.446, 3.229, -12.854], [6.601, 8.251, -12.85], [10.903, 0.728, -12.848], [8.009, 5.742, -12.848], [1.556, 7.023, -12.072], [3.017, 4.493, -12.071], [4.406, 1.988, -12.007], [0.085, 9.477, -12.008], [-0.95, 5.555, -11.962], [0.492, 3.057, -11.962], [-2.319, 8.09, -11.913], [2.003, 0.6, -11.913], [7.484, 3.775, -11.562], [8.938, 1.256, -11.563], [4.535, 8.742, -11.533], [5.998, 6.214, -11.534], [6.366, 1.45, -10.764], [4.986, 3.932, -10.594], [2.059, 9.005, -10.592], [-4.272, 8.634, -10.595], [3.382, 6.394, -10.588], [-2.914, 6.135, -10.503], [0.009, 1.071, -10.504], [-1.387, 3.644, -10.492], [3.949, 0.055, -10.436], [2.383, 2.774, -10.438], [-0.25, 7.341, -10.44], [1.984, 9.91, -8.333], [5.731, 3.426, -8.332], [-3.761, 6.601, -8.318], [-0.01, 0.104, -8.319], [3.849, 6.663, -8.282], [-1.907, 3.337, -8.241], [0.003, 6.76, -8.172], [2.012, 3.28, -8.171], [3.881, 0.016, -8.13], [5.807, 7.793, -7.592], [5.834, 1.147, -7.525], [0.038, 4.46, -7.515], [9.607, 1.107, -7.477], [7.69, 4.434, -7.476], [1.964, 7.774, -7.415], [3.869, 4.474, -7.416], [-1.935, 7.78, -7.417], [1.927, 1.093, -7.417], [7.693, 4.442, -5.104], [5.77, 7.773, -5.104], [9.616, 1.11, -5.104], [0.0, 4.442, -5.104], [-1.923, 7.773, -5.104], [1.923, 1.11, -5.104], [3.846, 4.442, -5.104], [1.923, 7.773, -5.104], [5.77, 1.11, -5.104], [-1.923, 5.552, -4.318], [-3.846, 8.883, -4.318], [0.0, 2.221, -4.318], [1.923, 5.552, -4.318], [0.0, 8.883, -4.318], [3.846, 2.221, -4.318], [5.77, 5.552, -4.318], [3.846, 8.883, -4.318], [7.693, 2.221, -4.318], [-1.923, 5.552, -1.963], [-3.846, 8.883, -1.963], [0.0, 2.221, -1.963], [1.923, 5.552, -1.963], [0.0, 8.883, -1.963], [3.846, 2.221, -1.963], [5.77, 5.552, -1.963], [3.846, 8.883, -1.963], [7.693, 2.221, -1.963], [0.0, 6.662, -1.178], [-1.923, 9.993, -1.178], [1.923, 3.331, -1.178], [3.846, 6.662, -1.178], [1.923, 9.993, -1.178], [5.77, 3.331, -1.178], [-3.846, 6.662, -1.178], [0.0, 0.0, -1.178], [-1.923, 3.331, -1.178], [0.0, 6.662, 1.178], [-1.923, 9.993, 1.178], [1.923, 3.331, 1.178], [3.846, 6.662, 1.178], [1.923, 9.993, 1.178], [5.77, 3.331, 1.178], [-3.846, 6.662, 1.178], [5.77, 9.993, 1.178], [-1.923, 3.331, 1.178], [1.923, 7.773, 1.963], [5.77, 1.11, 1.963], [3.846, 4.442, 1.963], [5.77, 7.773, 1.963], [9.616, 1.11, 1.963], [7.693, 4.442, 1.963], [-1.923, 7.773, 1.963], [1.923, 1.11, 1.963], [0.0, 4.442, 1.963], [1.923, 7.773, 4.318], [5.77, 1.11, 4.318], [3.846, 4.442, 4.318], [5.77, 7.773, 4.318], [9.616, 1.11, 4.318], [7.693, 4.442, 4.318], [-1.923, 7.773, 4.318], [1.923, 1.11, 4.318], [0.0, 4.442, 4.318], [3.846, 8.883, 5.104], [7.693, 2.221, 5.104], [5.77, 5.552, 5.104], [-3.846, 8.883, 5.104], [0.0, 2.221, 5.104], [-1.923, 5.552, 5.104], [0.0, 8.883, 5.104], [3.846, 2.221, 5.104], [1.923, 5.552, 5.104], [-1.926, 5.568, 7.416], [-3.837, 8.876, 7.417], [3.804, 8.884, 7.415], [7.667, 2.191, 7.415], [1.929, 5.558, 7.476], [3.852, 2.231, 7.476], [-0.034, 2.203, 7.514], [5.705, 5.519, 7.524], [-0.034, 8.868, 7.591], [7.66, 6.645, 8.128], [9.528, 3.379, 8.167], [5.765, 9.897, 8.167], [1.908, 3.327, 8.24], [7.692, 0.004, 8.281], [3.759, 0.064, 8.314], [0.008, 6.563, 8.316], [3.783, 6.749, 8.332], [5.809, 3.241, 8.334], [9.164, 3.889, 10.432], [6.024, 9.32, 10.433], [7.602, 6.609, 10.433], [1.386, 3.025, 10.491], [-0.003, 5.596, 10.501], [2.923, 0.532, 10.501], [8.162, 0.273, 10.585], [-1.483, 8.027, 10.605], [6.566, 2.733, 10.59], [3.722, 7.65, 10.591], [5.182, 5.215, 10.768], [1.237, 7.912, 11.527], [5.546, 0.449, 11.528], [4.054, 2.886, 11.558], [2.6, 5.402, 11.559], [-2.001, 6.058, 11.907], [-3.445, 8.562, 11.91], [0.952, 1.105, 11.959], [-0.492, 3.603, 11.961], [5.693, 7.181, 12.012], [7.14, 4.675, 12.014], [4.22, 9.637, 12.075], [8.532, 2.17, 12.075], [-0.833, 8.404, 12.859], [3.533, 0.919, 12.85], [0.637, 5.933, 12.851], [2.094, 3.431, 12.858], [1.55, 9.779, 12.952], [5.885, 2.299, 12.975], [3.008, 7.281, 12.976], [4.454, 4.794, 13.001], [-0.911, 1.695, 13.259], [-5.181, 9.258, 13.359], [-3.732, 6.728, 13.348], [-2.266, 4.209, 13.36], [5.33, 6.966, 14.364], [6.776, 4.461, 14.364], [3.882, 9.459, 14.391], [8.212, 1.963, 14.391], [-2.841, 8.905, 14.705], [-1.403, 6.414, 14.706], [0.042, 3.921, 14.717], [1.492, 1.408, 14.717], [5.338, 0.308, 14.83], [1.011, 7.801, 14.831], [2.457, 5.308, 14.84], [3.901, 2.806, 14.84], [10.389, 1.556, 15.658], [8.938, 4.048, 15.694], [7.494, 6.547, 15.68], [6.052, 9.048, 15.693], [5.089, 5.159, 15.804], [3.644, 7.652, 15.81], [7.96, 0.155, 15.81], [6.526, 2.66, 15.81], [1.738, 3.224, 16.125], [0.296, 5.73, 16.123], [-1.14, 8.226, 16.119], [3.186, 0.723, 16.122], [2.785, 5.495, 17.177], [1.341, 7.992, 17.175], [5.667, 0.499, 17.174], [4.226, 2.997, 17.177], [-0.583, 3.546, 17.482], [-2.025, 6.048, 17.484], [-3.466, 8.544, 17.483], [0.857, 1.052, 17.482], [5.666, 7.157, 17.623], [4.221, 9.662, 17.616], [8.554, 2.158, 17.617], [7.107, 4.661, 17.622], [2.063, 3.414, 18.475], [0.62, 5.912, 18.473], [-0.822, 8.41, 18.472], [3.505, 0.914, 18.472], [4.467, 4.801, 18.613], [3.025, 7.3, 18.613], [1.58, 9.796, 18.614], [5.91, 2.302, 18.612], [-0.838, 1.736, 18.91], [-2.276, 4.236, 18.912], [-3.717, 6.736, 18.915], [-5.162, 9.233, 18.909], [5.335, 6.965, 19.974], [3.89, 9.462, 19.967], [8.219, 1.968, 19.97], [6.781, 4.469, 19.973], [0.035, 3.909, 20.271], [-1.404, 6.408, 20.27], [-2.849, 8.904, 20.27], [1.478, 1.411, 20.271], [2.442, 5.298, 20.408], [0.999, 7.795, 20.408], [5.327, 0.3, 20.408], [3.884, 2.798, 20.405], [10.381, 1.55, 21.266], [8.934, 4.053, 21.27], [7.497, 6.542, 21.271], [6.052, 9.048, 21.264], [5.091, 5.157, 21.405], [3.644, 7.658, 21.404], [7.973, 0.16, 21.404], [6.531, 2.663, 21.404], [1.726, 3.218, 21.701], [0.285, 5.716, 21.704], [-1.158, 8.216, 21.704], [3.167, 0.72, 21.701], [2.77, 5.493, 22.758], [1.324, 7.982, 22.762], [5.66, 0.485, 22.758], [4.216, 2.989, 22.754], [-0.577, 3.549, 23.073], [-2.012, 6.054, 23.074], [-3.464, 8.55, 23.073], [0.859, 1.05, 23.079], [5.666, 7.158, 23.195], [4.224, 9.658, 23.208], [8.55, 2.163, 23.196], [7.099, 4.655, 23.228]]}, "structure_relaxed_in_r2scan": {"lattice_angstrom": [[11.539, 0.0, 0.0], [-5.77, 9.993, 0.0], [-5.586, -0.455, 38.898]], "species": ["Re", "Re", "Re", "Re", "Re", "Re", "Re", "Re", "P", "P", "P", "P", "P", "P", "P", "P", "Re", "Re", "Re", "Re", "Re", "Re", "Re", "Re", "Re", "Re", "Re", "Re", "Re", "Re", "Re", "Re", "P", "P", "P", "P", "P", "Si", "Si", "P", "Si", "Si", "Si", "Si", "Si", "Si", "Si", "Si", "Si", "Si", "Si", "Si", "Si", "Si", "Si", "Si", "Si", "Si", "Si", "Si", "Si", "Si", "Si", "Si", "Si", "Si", "Si", "Si", "Si", "Si", "Si", "Si", "Si", "Si", "Si", "Si", "Si", "Si", "Si", "Si", "Si", "Si", "Si", "Si", "Si", "Si", "Si", "Si", "Si", "Si", "Si", "Si", "Si", "Si", "Si", "Si", "Si", "Si", "Si", "Si", "Si", "Si", "Si", "Si", "Si", "Si", "Si", "Si", "Si", "Si", "Si", "Si", "Si", "Si", "Si", "Si", "Si", "Si", "Si", "Si", "Si", "Si", "Si", "Si", "Si", "Si", "Si", "Si", "Si", "Si", "Si", "Si", "Si", "Si", "Si", "Si", "Si", "Si", "Si", "Si", "Si", "Si", "Si", "Si", "Si", "Si", "Si", "Si", "Si", "Si", "Si", "Si", "Si", "Si", "Si", "Si", "Si", "Si", "Si", "Si", "Si", "Si", "P", "Si", "Si", "P", "P", "P", "P", "P", "Re", "Re", "Re", "Re", "Re", "Re", "Re", "Re", "Re", "Re", "Re", "Re", "Re", "Re", "Re", "Re", "P", "P", "P", "P", "P", "P", "P", "P", "Re", "Re", "Re", "Re", "Re", "Re", "Re", "Re", "Re", "Re", "Re", "Re", "Re", "Re", "Re", "Re", "P", "P", "P", "P", "P", "P", "P", "P", "Re", "Re", "Re", "Re", "Re", "Re", "Re", "Re", "Re", "Re", "Re", "Re", "Re", "Re", "Re", "Re", "P", "P", "P", "P", "P", "P", "P", "P", "Re", "Re", "Re", "Re", "Re", "Re", "Re", "Re", "Re", "Re", "Re", "Re", "Re", "Re", "Re", "Re", "P", "P", "P", "P", "P", "P", "P", "P", "Re", "Re", "Re", "Re", "Re", "Re", "Re", "Re"], "cartesian_positions_angstrom": [[9.085, 1.364, -14.862], [7.646, 3.852, -14.862], [6.194, 6.349, -14.857], [4.751, 8.851, -14.858], [-0.053, 2.742, -14.698], [-1.505, 5.251, -14.699], [-2.942, 7.758, -14.686], [1.398, 0.245, -14.684], [1.886, 7.198, -14.422], [3.324, 4.702, -14.428], [0.448, 9.7, -14.388], [4.782, 2.212, -14.377], [-0.557, 7.404, -13.354], [-2.02, 9.934, -13.339], [2.279, 2.48, -13.358], [0.931, 4.982, -13.275], [7.07, 1.864, -13.064], [2.748, 9.377, -13.045], [5.647, 4.364, -13.049], [4.217, 6.875, -12.998], [9.424, 3.224, -12.895], [6.598, 8.255, -12.876], [10.899, 0.728, -12.892], [8.002, 5.75, -12.897], [1.573, 7.032, -12.112], [3.029, 4.51, -12.119], [4.427, 2.003, -12.001], [0.105, 9.5, -12.02], [-0.946, 5.54, -11.973], [0.475, 3.078, -11.97], [-2.318, 8.083, -11.91], [1.996, 0.618, -11.915], [7.461, 3.77, -11.592], [8.915, 1.255, -11.589], [4.498, 8.744, -11.56], [5.974, 6.194, -11.558], [6.421, 1.485, -10.785], [4.999, 4.014, -10.621], [2.133, 8.983, -10.618], [-4.266, 8.641, -10.598], [3.403, 6.403, -10.59], [-2.911, 6.088, -10.524], [-0.027, 1.1, -10.524], [-1.419, 3.626, -10.497], [3.948, 0.047, -10.44], [2.396, 2.793, -10.453], [-0.238, 7.35, -10.453], [1.977, 9.903, -8.348], [5.72, 3.421, -8.348], [-3.764, 6.616, -8.33], [0.001, 0.095, -8.329], [3.849, 6.664, -8.278], [-1.936, 3.325, -8.237], [0.004, 6.749, -8.198], [2.003, 3.293, -8.197], [3.884, 0.02, -8.142], [5.81, 7.796, -7.581], [5.839, 1.151, -7.531], [0.022, 4.454, -7.515], [9.608, 1.092, -7.473], [7.672, 4.445, -7.473], [1.957, 7.772, -7.412], [3.865, 4.472, -7.412], [-1.925, 7.78, -7.417], [1.93, 1.106, -7.418], [7.693, 4.442, -5.104], [5.77, 7.773, -5.104], [9.616, 1.11, -5.104], [0.0, 4.442, -5.104], [-1.923, 7.773, -5.104], [1.923, 1.11, -5.104], [3.846, 4.442, -5.104], [1.923, 7.773, -5.104], [5.77, 1.11, -5.104], [-1.923, 5.552, -4.318], [-3.846, 8.883, -4.318], [0.0, 2.221, -4.318], [1.923, 5.552, -4.318], [0.0, 8.883, -4.318], [3.846, 2.221, -4.318], [5.77, 5.552, -4.318], [3.846, 8.883, -4.318], [7.693, 2.221, -4.318], [-1.923, 5.552, -1.963], [-3.846, 8.883, -1.963], [0.0, 2.221, -1.963], [1.923, 5.552, -1.963], [0.0, 8.883, -1.963], [3.846, 2.221, -1.963], [5.77, 5.552, -1.963], [3.846, 8.883, -1.963], [7.693, 2.221, -1.963], [0.0, 6.662, -1.178], [-1.923, 9.993, -1.178], [1.923, 3.331, -1.178], [3.846, 6.662, -1.178], [1.923, 9.993, -1.178], [5.77, 3.331, -1.178], [-3.846, 6.662, -1.178], [0.0, 0.0, -1.178], [-1.923, 3.331, -1.178], [0.0, 6.662, 1.178], [-1.923, 9.993, 1.178], [1.923, 3.331, 1.178], [3.846, 6.662, 1.178], [1.923, 9.993, 1.178], [5.77, 3.331, 1.178], [-3.846, 6.662, 1.178], [5.77, 9.993, 1.178], [-1.923, 3.331, 1.178], [1.923, 7.773, 1.963], [5.77, 1.11, 1.963], [3.846, 4.442, 1.963], [5.77, 7.773, 1.963], [9.616, 1.11, 1.963], [7.693, 4.442, 1.963], [-1.923, 7.773, 1.963], [1.923, 1.11, 1.963], [0.0, 4.442, 1.963], [1.923, 7.773, 4.318], [5.77, 1.11, 4.318], [3.846, 4.442, 4.318], [5.77, 7.773, 4.318], [9.616, 1.11, 4.318], [7.693, 4.442, 4.318], [-1.923, 7.773, 4.318], [1.923, 1.11, 4.318], [0.0, 4.442, 4.318], [3.846, 8.883, 5.104], [7.693, 2.221, 5.104], [5.77, 5.552, 5.104], [-3.846, 8.883, 5.104], [0.0, 2.221, 5.104], [-1.923, 5.552, 5.104], [0.0, 8.883, 5.104], [3.846, 2.221, 5.104], [1.923, 5.552, 5.104], [-1.93, 5.555, 7.418], [-3.846, 8.876, 7.417], [3.813, 8.883, 7.412], [7.673, 2.191, 7.412], [1.93, 5.571, 7.473], [3.867, 2.217, 7.473], [-0.021, 2.209, 7.515], [5.701, 5.512, 7.532], [-0.039, 8.86, 7.581], [7.656, 6.643, 8.143], [9.536, 3.369, 8.198], [5.765, 9.908, 8.199], [1.936, 3.338, 8.238], [7.691, -0.001, 8.279], [3.764, 0.045, 8.331], [-0.002, 6.568, 8.33], [3.792, 6.752, 8.349], [5.819, 3.241, 8.349], [9.142, 3.871, 10.454], [6.007, 9.307, 10.454], [7.592, 6.615, 10.441], [1.419, 3.037, 10.498], [0.027, 5.563, 10.525], [2.91, 0.576, 10.525], [8.136, 0.26, 10.59], [-1.504, 8.015, 10.599], [6.54, 2.648, 10.622], [3.636, 7.673, 10.619], [5.118, 5.178, 10.786], [1.271, 7.912, 11.561], [5.564, 0.469, 11.558], [4.078, 2.892, 11.592], [2.624, 5.407, 11.59], [-1.997, 6.045, 11.916], [-3.452, 8.573, 11.91], [0.945, 1.122, 11.973], [-0.476, 3.584, 11.971], [5.664, 7.156, 12.021], [7.111, 4.659, 12.001], [4.196, 9.624, 12.112], [8.51, 2.153, 12.119], [-0.829, 8.401, 12.877], [3.536, 0.913, 12.898], [0.64, 5.935, 12.892], [2.115, 3.439, 12.895], [1.552, 9.781, 12.999], [5.892, 2.299, 13.05], [3.022, 7.279, 13.046], [4.469, 4.799, 13.064], [-0.932, 1.68, 13.276], [-5.213, 9.252, 13.355], [-3.75, 6.722, 13.34], [-2.28, 4.183, 13.359], [5.321, 6.956, 14.389], [6.757, 4.451, 14.377], [3.883, 9.458, 14.422], [8.215, 1.96, 14.429], [-2.828, 8.898, 14.687], [-1.398, 6.418, 14.685], [0.052, 3.921, 14.698], [1.504, 1.412, 14.699], [5.345, 0.314, 14.857], [1.018, 7.805, 14.858], [2.454, 5.299, 14.862], [3.893, 2.811, 14.862], [10.389, 1.556, 15.664], [8.936, 4.062, 15.688], [7.493, 6.546, 15.662], [6.06, 9.044, 15.688], [5.099, 5.159, 15.853], [3.651, 7.651, 15.847], [7.971, 0.153, 15.851], [6.534, 2.663, 15.849], [1.712, 3.206, 16.15], [0.288, 5.726, 16.128], [-1.148, 8.212, 16.128], [3.188, 0.713, 16.124], [2.783, 5.49, 17.203], [1.338, 7.986, 17.201], [5.664, 0.491, 17.203], [4.221, 2.988, 17.204], [-0.587, 3.544, 17.469], [-2.032, 6.046, 17.47], [-3.473, 8.54, 17.472], [0.851, 1.051, 17.473], [5.664, 7.148, 17.639], [4.222, 9.653, 17.635], [8.553, 2.152, 17.639], [7.105, 4.653, 17.642], [2.061, 3.407, 18.475], [0.614, 5.903, 18.47], [-0.823, 8.403, 18.47], [3.502, 0.905, 18.468], [4.465, 4.796, 18.638], [3.022, 7.297, 18.639], [1.579, 9.792, 18.64], [5.91, 2.299, 18.636], [-0.836, 1.74, 18.912], [-2.273, 4.24, 18.913], [-3.716, 6.736, 18.915], [-5.155, 9.236, 18.914], [5.338, 6.965, 19.984], [3.899, 9.465, 19.983], [8.226, 1.968, 19.986], [6.788, 4.468, 19.987], [0.043, 3.909, 20.262], [-1.396, 6.409, 20.258], [-2.839, 8.904, 20.26], [1.487, 1.412, 20.26], [2.45, 5.303, 20.43], [1.006, 7.798, 20.428], [5.338, 0.304, 20.428], [3.891, 2.801, 20.423], [10.387, 1.554, 21.257], [8.939, 4.056, 21.259], [7.5, 6.548, 21.263], [6.058, 9.053, 21.26], [5.101, 5.156, 21.426], [3.656, 7.661, 21.426], [7.985, 0.161, 21.428], [6.54, 2.663, 21.43], [1.731, 3.22, 21.694], [0.288, 5.717, 21.696], [-1.155, 8.214, 21.697], [3.17, 0.717, 21.695], [2.765, 5.494, 22.774], [1.331, 7.989, 22.771], [5.665, 0.482, 22.77], [4.241, 3.002, 22.748], [-0.581, 3.545, 23.049], [-2.018, 6.054, 23.047], [-3.468, 8.549, 23.051], [0.854, 1.048, 23.045], [5.662, 7.157, 23.21], [4.229, 9.655, 23.237], [8.556, 2.145, 23.21], [7.103, 4.651, 23.234]]}}], "notes_on_the_results": {"notes": ["the search could add or remove atoms at the chemical potentials given, as if from a reservoir, and the interface energy includes what that gained; had the two crystals been their only source, with pure elements left over, the same cells would give 1.15 J/m², or less if those elements reacted in turn"]}, "run_times": ["structure search with the learned potential PET-MAD, 2 runs (182 to 274 atoms): 726 to 1,295 s each on 16 vCPUs (AMD EPYC, Intel Xeon).", "r²SCAN relaxation in our DFT code (274 atoms): 325 s on 60 vCPUs (AMD EPYC).", "r²SCAN single point in our DFT code (274 atoms): 908 s on 60 vCPUs (AMD EPYC)."]}